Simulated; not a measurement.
{"formula": "Sr6Al7O16F", "space_group": "I-42d", "property": "point defect", "of": {"defect": "La on Sr's site", "site": ["Sr", "8c", 0, 0, 0.2993]}, "method": {"name": "HSE06 supercell at one k-point, with the atoms held where r²SCAN left them after a search in PBEsol, and corrected for its size", "program": "VASP 6.6.1, with our DFT code for the band gap and the permittivities, and pydefect 0.10.1 for the correction"}, "notes": ["Charges from +1 to −1 were calculated, in a supercell of 60 atoms whose images lie 10.7 Å apart. There, at one mean-value k-point, away from Γ, VASP relaxed twelve defect structures with PBEsol, and then, with r²SCAN, the best at each charge that the defect held. A relaxation stops, often at its first step in the second functional, once it is predicted to gain under 4 meV more in the first or 8 meV in the second, and that gain is counted. One that runs out of steps may have up to 50 meV left. The size correction (after Kumagai and Oba) uses a static permittivity of 9.0 to 9.4 by axis. Of three sites it is on the one that is lowest at a charge of +1, by 0.14 and 0.29 eV in PBEsol. Its other charges were started only there, and on another site its levels may differ.", "Only the nearest neighbours are listed, so longer bonds may be left out.", "The remaining notes are on the crystal's structure and ground state.", "The gap in r²SCAN is typically 20 to 30% too narrow, by our tests."], "caution": "Some of these results are doubtful; see the notes after them.", "values": {"host_band_gap_eV": 5.26, "stable_charges": null, "transition_levels": [{"charges": "+1/0", "above_valence_band_eV": null, "below_conduction_band_eV": null}]}, "structure": {"cell": {"a": 12.376, "c": 12.187}, "sites": [["Sr", "8c", 0, 0, 0.2993], ["Sr", "8d", 0.1057, 0.25, 0.125], ["Sr", "8d", 0.6403, 0.25, 0.125], ["Al", "4a", 0, 0, 0], ["Al", "8d", 0.3731, 0.25, 0.125], ["Al", "16e", 0.0163, 0.7301, 0.392], ["O", "16e", 0.0378, 0.2021, 0.7262], ["O", "16e", 0.048, 0.6021, 0.3373], ["O", "16e", 0.0669, 0.1907, 0.3119], ["O", "16e", 0.1474, 0.7153, 0.8309], ["F", "4b", 0, 0, 0.5]], "relaxed_in": "r²SCAN", "starting_structure": "a guess, made by putting other elements into another crystal's structure, and relaxing or resizing it with learned potentials"}, "ground_state": {"method": "r²SCAN", "program": "our DFT code", "energy_above_hull_meV_per_atom": 1, "magnetic_order": "none"}, "notes_on_the_results": {"notes": ["VASP then ran HSE06 on three of the defect's structures and on the perfect cell, with the atoms held. Those are the states that were stable in r²SCAN or might become so, with any other spin that lay lowest in PBEsol but that neither of the two could hold, and the hybrid hasn't tested any other charge. The valence-band top is the perfect cell's highest level, moved by r²SCAN's step from its k-point to the true top, and the gap of 5.3 eV is HSE06's by our DFT code.", "The study in r²SCAN has these doubts. At a charge of 0 the electron settles on La, whose empty 4f levels r²SCAN puts too low, so that charge's energy and levels aren't settled. The hybrid ran only on its structures, so a level beside a charge of 0 isn't settled here either.", "As the Fermi level rises through the gap, the defect's charge seems to go from +1 to 0. (+1/0) isn't settled: at a charge of 0, the study in r²SCAN, with self-interaction taken out, traps its electron, and the hybrid binds it less than that study does, and by under 0.6 eV if at all, on a structure from that study. It isn't known whether the defect can turn negative.", "Counting from the valence-band top, the study from r²SCAN's energies, in the same gap, has (+1/0) at 4.92 eV. That study's energy at a charge of 0 isn't plain r²SCAN's, whose self-interaction tends to spread a carrier. The trapped electron's energy is taken from its orbital, as calculated in the same structure without that carrier. Not all of that study's levels are settled.", "At a charge of +1, it has 1 F at 2.37 Å and 6 O at 2.40 to 2.74 Å, where Sr had 1 F at 2.45 Å and 6 O at 2.51 to 2.94 Å.", "With self-interaction taken out, the study in r²SCAN traps an electron 0.34 eV from the conduction-band bottom, at a charge of 0. Methods can differ by half an eV or more on such a carrier, even on one structure.", "Where La has a partly filled d or f shell, its levels are less sure, since its structures and spins come from semilocal functionals, and a hybrid too can misplace such a shell. At a charge of −1 the extra electrons spread widely from each of the search's usual starting structures that settled in PBEsol, whose conduction band lies too low. So four distorted starting structures were relaxed again at a k-point where that band lies 0.64 eV higher. None gave a settled structure with those electrons localised in the gap. A DX centre isn't ruled out.", "These further numbers aren't settled. A state at a charge of 0 isn't counted, since a carrier is bound less than in r²SCAN with its self-interaction taken out. If it is counted, then by HSE06's own states, at +1 and 0, (+1/0) lies 0.18 eV below the conduction-band bottom. The energy of so spread an electron depends on the cell. At its one k-point, the perfect crystal's lowest empty level lies 0.43 eV above the conduction-band bottom, and the electron gains up to 0.14 eV by exchange with itself.", "No starting structure put a second electron into the first one's distortion, so a state with two may lie lower than any here, which would deepen its level or add one.", "HSE06 often makes so wide a gap too narrow, by a few tenths of an eV or, in the widest, by over 2 eV, so levels may lie further from one edge or both than is given, and one just inside the true gap may be missed."], "on_the_method": {"known_error": "Twenty donors' levels were 0.13 eV from measured ones on average, but the eight deeper than 0.1 eV were 0.3 off and the worst 1.2."}}, "run_times": {"this_property": ["Our DFT code, r²SCAN single point (60 atoms, 16 k-points): 46 s on 4 vCPUs (Intel Xeon).", "Our DFT code, HSE06 single point (60 atoms, 2×2×2 k-mesh): 3.4 min on 32 vCPUs (Intel Xeon).", "Our DFT code, r²SCAN single point with band energies (60 atoms, 3×3×3 k-mesh, bands at 4 k-points): 20 s on 16 vCPUs (Intel Xeon).", "Our DFT code, r²SCAN DFPT Γ-point phonons, permittivity and Born charges with their ground state (60 atoms, 16 k-points, further k-points of its own for the field's response): 4.0 min on 16 vCPUs (Intel Xeon).", "pydefect, finite-size charge corrections, 15 runs: 2 to 3 s each on 4 vCPUs, summing to 41 s.", "Its runs, timed or not, include those on the perfect crystal, and the semilocal search for the defect's structures."]}}